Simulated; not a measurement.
{"formula": "GaAlSb2", "space_group": "P-4m2", "property": "a dopant's or impurity's charge states, levels and formation energy", "of": {"defect": "interstitial O"}, "series": ["Guests between the atoms in GaAlSb2 (P-4m2)", "O between the atoms in different crystals"], "results": {"r²SCAN+rVV10": {"method": {"name": "r²SCAN+rVV10 supercell at one k-point, searched from several starting structures in PBEsol, corrected for its size, and set against HSE06's band edges, with the energies of the states that are stable or nearly so from a larger supercell of 96 atoms at four k-points", "program": "VASP 6.6.1 for the supercells and the alignment of the band edges, and our DFT code for the host's permittivities, gap in HSE06 and competing phases, with our own scripts for the search, the relaxations and the size correction", "known_error": "As it's run here, against 10 measured levels of interstitials (all in Si or Ge), this method was 0.08 eV off on average, or 7% of the gap (18% at worst), where guessing mid-gap is 27% off. Any that it didn't find in the gap (2) count as at its edge. That passed our mark. The tests of the method as it's run here weren't blind: the calculation, and our rules for which values count, were refined after results on those cases had been seen, though nothing was fitted to them. Formation energies were checked only for 8 interstitial 3d metals in Si, and were 0.43 eV (16%) from measured ones on average, and mostly too low.", "formation_energies": "They are VASP's, all raised by 0.11 eV, which is our DFT code's difference from it on single points at a charge of 0, each with its own elements. That is because VASP's PAW files here are lighter."}, "values": {"host_band_gap_in_HSE06_eV": 1.09, "stable_charges": [0, -2], "transition_levels": [{"charges": "0/-2", "above_valence_band_eV": 0.74, "below_conduction_band_eV": 0.35}], "formation_energy_with_fermi_level_at_valence_band_top_eV": {"+2": 3.85, "+1": 3.45, "0": 3.23, "-1": 4.42, "-2": 4.72}, "formation_energy_with_fermi_level_in_mid_gap_eV": 3.23, "growth_for_these_energies": {"favours_the_defect": "most", "chemical_potentials_from_elements_at_0_K_eV": {"O": -5.29}, "in_equilibrium_with": ["elemental Sb", "solid AlSb from the Materials Project", "solid Al₂O₃ from the Materials Project"]}}, "bader_charges": {"method": "Bader's partition of r²SCAN+rVV10's density in our DFT code, on VASP's structures and spins, in units of e. They are usually much smaller than formal charges.", "by_the_cell's_charge": {"0": {"guest": -1.49, "nearest_neighbours": [{"element": "Al", "count": 1, "mean_charge": 2.13, "in_the_perfect_crystal": 1.84}, {"element": "Sb", "count": 1, "mean_charge": 0.07, "in_the_perfect_crystal": -1.12}]}, "−2": {"guest": -1.66, "nearest_neighbours": [{"element": "Ga", "count": 1, "mean_charge": 0.65, "in_the_perfect_crystal": 0.4}, {"element": "Al", "count": 2, "mean_charge": 2.03, "in_the_perfect_crystal": 1.85}]}}}, "second_code": {"method": "Our DFT code repeated the stable states in r²SCAN+rVV10 as single points on VASP's structures and spins, with its own PAW files and its own energies of the elements. It then searched each for a lower electronic state, with the spin free and the atoms held. The structures, the band edges, any change in a larger supercell and any hydrogen-like estimate are taken from the first calculation, so those aren't checked.", "levels_above_valence_band": {"(0/−2)": {"VASP_eV": 0.74, "dft_eV": 0.76, "difference_as_percent_of_the_gap": 1.4}}, "formation_energy_from_the_elements_in_mid_gap": {"VASP_eV": -2.17, "dft_eV": -2.06, "difference_as_percent": 4.9}, "search_by_charge": {"0": "It found no state more than 0.05 eV lower.", "−2": "It found no state more than 0.05 eV lower."}}}, "HSE06": {"method": {"name": "HSE06 supercell at one k-point, with the atoms relaxed from where r²SCAN+rVV10 left them after a search in PBEsol, and corrected for its size, with r²SCAN+rVV10's changes of energy in a larger supercell of 96 atoms at four k-points", "program": "Our DFT code, after the semilocal runs in VASP 6.6.1, with our own scripts for the search, the relaxations and the size correction", "known_error": "As it's run here, against 9 measured levels of interstitials (all in Si or Ge), this method was 0.13 eV off on average, or 12% of the gap (28% at worst), where guessing mid-gap is 26% off. Any that it didn't find in the gap (2) count as at its edge. That missed our pass mark, since it lacked over a fifth of the levels. It gave no value for 1 more. The tests of the method as it's run here weren't blind: the calculation, and our rules for which values count, were refined after results on those cases had been seen, though nothing was fitted to them."}, "values": {"host_band_gap_eV": 1.09, "stable_charges": [0, -2], "transition_levels": [{"charges": "0/-2", "above_valence_band_eV": 0.78, "below_conduction_band_eV": 0.31}]}}, "DD-RSH-CAM": {"method": {"name": "DD-RSH-CAM supercell at one k-point, with the atoms relaxed from where r²SCAN+rVV10 left them after a search in PBEsol, and corrected for its size, with r²SCAN+rVV10's changes of energy in a larger supercell of 96 atoms at four k-points", "program": "Our DFT code, after the semilocal runs in VASP 6.6.1, with our own scripts for the search, the relaxations and the size correction", "known_error": "As it's run here, against 9 measured levels of interstitials (all in Si or Ge), this method was 0.23 eV off on average, or 20% of the gap (54% at worst), and mostly too high, where guessing mid-gap is 26% off. Any that it didn't find in the gap (2) count as at its edge. That missed our pass mark, since it lacked over a fifth of the levels. It gave no value for 1 more. The tests of the method as it's run here weren't blind: the calculation, and our rules for which values count, were refined after results on those cases had been seen, though nothing was fitted to them."}, "values": {"host_band_gap_eV": 1.16, "stable_charges": [0, -2], "transition_levels": [{"charges": "0/-2", "above_valence_band_eV": 0.73, "below_conduction_band_eV": 0.43}]}}}, "agreement": "The functionals r²SCAN+rVV10, HSE06 and DD-RSH-CAM agree that this defect can turn negative (an acceptor level), and that it is stable at a charge of 0 and −2. A level counts here however deep it is, and needn't dope the crystal. The one level that can be compared is (0/−2): r²SCAN+rVV10, HSE06 and DD-RSH-CAM put it 68%, 72% and 63% of the way up their gaps, and differ by 9% of the gap. These results aren't independent: the hybrids start from r²SCAN+rVV10's structures and spins, or from each other's, and try no other charge, and r²SCAN+rVV10 takes HSE06's band edges.", "formation_energy_from_the_elements_in_mid_gap": {"about": "The guest comes from its element at 0 K, and any atom that it replaces returns to its own, so no compound limits their chemical potentials. The Fermi level is in the middle of HSE06's gap, and each method has its own lowest charge there. The elements have r²SCAN's structures and magnetic orders in each method, but for weak moments and moves worth under 0.05 eV, and any change that r²SCAN found in a larger supercell is added in each. Unless it's noted otherwise, the r²SCAN and rev-vdW-DF2 values are VASP's, shifted by our DFT code's difference from it on single points in r²SCAN. The HSE06 value comes from the same code and supercells as its levels, with no dispersion forces. The rev-vdW-DF2 value comes from single points in VASP on r²SCAN's structures and spins, at each charge within 0.5 eV of the lowest in r²SCAN. HSE06's and rev-vdW-DF2's formation energies haven't been checked against measurements.", "r²SCAN+rVV10": {"program": "VASP, shifted towards our DFT code", "charge": 0, "energy_eV": -2.06}, "HSE06": {"program": "our DFT code", "charge": 0, "energy_eV": -1.76, "by_charge_with_fermi_level_at_valence_band_top_eV": {"0": -1.76, "−2": -0.19}}, "rev-vdW-DF2": {"program": "VASP, shifted towards our DFT code", "charge": 0, "energy_eV": -1.97}, "agreement": {"on_the_sign": "they agree", "spread_eV": 0.3, "spread_as_percent_of_the_mean_size": 16}}, "explaining_quantities": {"about": "These are for the first supercell, and the charges that came out stable, except those whose energy is only an estimate. Each functional relaxes from the last one's structure, and stops once it's predicted to gain under 8 meV more (16 in r²SCAN, after its first step), so distances may be a few hundredths of an Å off its own minimum, or still the last one's. One k-point can split bonds that should be equal, by as much as 6% for a soft centre in a narrow gap, and so a splitting of that size doesn't show a real distortion. A guest's move off its site may be false too. Orbitals are Kohn–Sham ones at the supercell's one k-point, which misses the band edges, and count from that functional's own valence-band top with no correction for the cell's charge, so they aren't transition levels. The nearest atoms needn't all be bonded.", "host_band_edges_on_r²SCAN+rVV10's_structure_with_the_mean_potentials_aligned": {"r²SCAN+rVV10": {"valence_band_top_eV": 0.0, "conduction_band_bottom_eV": 0.73}, "HSE06": {"valence_band_top_eV": -0.23, "conduction_band_bottom_eV": 0.86}}, "host_static_permittivity_in_r²SCAN_principal_values": [13.6, 13.6, 13.6], "r²SCAN+rVV10": {"moments_and_shares": "within VASP's atomic spheres", "by_charge": {"0": {"nearest_atoms_Å": {"Al": [1.69], "Sb": [1.94, 3.15], "Ga": [3.36]}, "largest_move_of_a_host_atom_Å": 0.56, "the_cell's_moment_μB": 0, "highest_filled_orbital": {"eV": -0.24, "percent_on_the_guest": 0}, "lowest_empty_orbital": {"eV": 1.44, "percent_on_the_guest": 2}}, "-2": {"nearest_atoms_Å": {"Al": [1.82, 1.82], "Ga": [2.14], "Sb": [3.03]}, "largest_move_of_a_host_atom_Å": 0.69, "the_cell's_moment_μB": 0, "highest_filled_orbital": {"eV": 0.08, "percent_on_the_guest": 1}, "lowest_empty_orbital": {"eV": 1.43, "percent_on_the_guest": 1}}}}, "HSE06": {"moments_and_shares": "Hirshfeld's and Voronoi's, in our DFT code", "by_charge": {"0": {"nearest_atoms_Å": {"Al": [1.69], "Sb": [1.93, 3.15], "Ga": [3.35]}, "largest_move_of_a_host_atom_Å": 0.56, "the_cell's_moment_μB": 0, "highest_filled_orbital": {"eV": -0.27, "percent_on_the_guest": 0}, "lowest_empty_orbital": {"eV": 1.83, "percent_on_the_guest": 2}}, "-2": {"nearest_atoms_Å": {"Al": [1.81, 1.81], "Ga": [2.14], "Sb": [3.02]}, "largest_move_of_a_host_atom_Å": 0.69, "the_cell's_moment_μB": 0, "highest_filled_orbital": {"eV": 0.04, "percent_on_the_guest": 1}, "lowest_empty_orbital": {"eV": 1.8, "percent_on_the_guest": 1}}}}, "DD-RSH-CAM": {"moments_and_shares": "Hirshfeld's and Voronoi's, in our DFT code", "by_charge": {"0": {"nearest_atoms_Å": {"Al": [1.69], "Sb": [1.92, 3.15], "Ga": [3.35]}, "largest_move_of_a_host_atom_Å": 0.56, "the_cell's_moment_μB": 0, "highest_filled_orbital": {"eV": -0.26, "percent_on_the_guest": 0}, "lowest_empty_orbital": {"eV": 1.82, "percent_on_the_guest": 1}}, "-2": {"nearest_atoms_Å": {"Al": [1.78, 1.78], "Ga": [2.09], "Sb": [3.04]}, "largest_move_of_a_host_atom_Å": 0.75, "the_cell's_moment_μB": 0, "highest_filled_orbital": {"eV": 0.06, "percent_on_the_guest": 0}, "lowest_empty_orbital": {"eV": 1.8, "percent_on_the_guest": 1}}}}}, "structure": {"host": {"relaxed_in": "r²SCAN+rVV10", "relaxed_by": "our DFT code", "cell": {"a": 4.338, "c": 6.129}, "sites": [["Ga", "1a", 0, 0, 0], ["Al", "1c", 0.5, 0.5, 0.5], ["Sb", "2g", 0, 0.5, 0.2487]], "starting_structure": "an ordered model of a disordered alloy, made by putting other elements into a structure from the Materials Project or the Crystallography Open Database and relaxing it with the learned potential PET-OMat"}, "defect_in_r²SCAN+rVV10": {"supercell_vectors_Å": [[-4.338, -8.677, -6.129], [4.338, -8.677, 6.129], [-8.677, 4.338, 6.129]], "the_16_nearest_atoms_from_the_guest_by_charge_Å": {"0": [["Al", -0.03, -1.08, -1.3], ["Sb", -0.02, 1.81, 0.69], ["Sb", -0.02, -3.12, 0.35], ["Ga", 2.21, 1.51, 2.04], ["Ga", -2.28, 1.51, 2.01], ["Sb", 2.14, -0.86, -2.8], ["Sb", -2.21, -0.82, -2.78], ["Al", -0.04, 3.6, -1.27], ["Sb", 2.13, -0.78, 3.37], ["Sb", -2.16, -0.77, 3.37], ["Ga", 2.12, -2.95, 1.86], ["Ga", -2.18, -2.95, 1.87], ["Al", 4.21, -0.77, -1.12], ["Sb", 4.26, 1.4, 0.39], ["Sb", -4.33, 1.37, 0.32], ["Al", -4.34, -0.81, -1.2]], "-2": [["Al", 0.3, -1.57, 0.85], ["Al", 0.29, 1.58, 0.84], ["Ga", -1.46, 0.0, -1.57], ["Sb", 0.49, 0.02, 2.99], ["Sb", -1.89, -2.35, -0.45], ["Sb", -1.88, 2.37, -0.47], ["Ga", 2.68, 0.02, -1.93], ["Sb", 2.61, -2.15, -0.4], ["Sb", 2.6, 2.17, -0.39], ["Sb", 0.46, -0.01, -3.41], ["Ga", -1.77, 0.01, 4.31], ["Al", -3.96, 2.2, 1.13], ["Al", -3.97, -2.2, 1.15], ["Sb", -3.88, 0.0, 2.66], ["Sb", 0.4, -4.07, 2.49], ["Sb", 0.43, 4.09, 2.47]]}}}, "notes": {"on all the methods": ["Charges from +2 to −2 were calculated, in a supercell of 48 atoms whose images lie 11.5 Å apart. There, at one mean-value k-point, away from Γ, VASP relaxed 172 defect structures with PBEsol, and then, with r²SCAN+rVV10, the best at each charge that the defect held. A relaxation stops, often at its first step in the second functional, once it is predicted to gain under 4 meV more in the first or 8 meV in the second (16 after its first step), and that gain is counted. One that runs out of steps may have up to 50 meV left. The size correction (after Kumagai and Oba) uses a static permittivity of 13.6. Of the structures in PBEsol, 120 began from random places, at charges of +2, +1, 0, −1 and −2, and 62 of these came to no usable end. An earlier best structure at each such charge was also relaxed further in PBEsol, towards a tolerance of 0.2 meV. Where PBEsol left other forms near the best there, the lowest few were relaxed in r²SCAN+rVV10 too. Last, nine in PBEsol began from the best structure of a nearby charge. That stage, with its finds carried to nearby charges, lowered the first supercell's own state by 0.84 eV at 0 and 0.08 eV at −1. Since the first supercell's size can decide between close structures, four more of them, at charges of 0 and −2, were relaxed in r²SCAN+rVV10 in a larger one too. No clearly lower state came of that.", "Only its likeliest places and some random ones were calculated, so a lower one may have been missed.", "A guest that takes a host atom's site, and leaves that atom between the others, can count as this defect too, but the search often misses such forms. The values aren't compared with those of the two as separate defects, which may cost less.", "Only the nearest neighbours are listed, so longer bonds may be left out.", "Every value leaves out spin–orbit coupling, which in r²SCAN+rVV10 narrows the host's gap by 0.21 eV (28%).", "The host was relaxed with its symmetry kept. On a coarser k-mesh that both codes took, VASP's gap with the supercell's PAW files differs from our DFT code's in HSE06 by +0.032 eV (+2.9%), and in DD-RSH-CAM by +0.132 eV (+11.2%). The conduction-band bottom is set by our DFT code's gap, so depths below it from VASP's cells would change by as much against VASP's own.", "DD-RSH-CAM's share of exact exchange comes from the electronic permittivity in r²SCAN, and wasn't made self-consistent. Fitted to the screening in the random-phase approximation on r²SCAN's bands, its inverse range is 1.15 Å⁻¹.", "The search can still miss a lower structure. In 91 settled defects of a random sample, twelve further random starting structures at each charge that they held lowered the least energy at some Fermi level by over 0.1 eV in 11, in r²SCAN's first supercell. The median of those falls was 0.4 eV (17% of the gap), and the largest 1.9 eV. Counting unstable charges too, 27 of 424 states fell by over 0.1 eV. This record's search had one more round than was tested there, and how often that still misses a structure wasn't measured.", "At a charge of −1, the search's last stage replaced its earlier state, for a gain of under 0.5 eV. That earlier state could still be the lower in a larger supercell or a hybrid.", "To scale any error here, 0.1 eV is 9.1% of this crystal's gap in HSE06. The tests and other runs of ours that the methods' notes cite mostly used earlier builds of the programs."], "on r²SCAN+rVV10": ["Aligned by the mean electrostatic potential, HSE06's valence-band top lies 0.23 eV below r²SCAN+rVV10's, and its conduction-band bottom 0.13 eV above r²SCAN+rVV10's, whose gap is 0.73 eV with the supercell's settings. Unless it is said below, a deep level stays put while those edges move, so its depth changes by that edge's shift.", "With r²SCAN+rVV10, VASP also relaxed the states that are stable or nearly so in a larger supercell, of 96 atoms whose images lie 15.0 Å apart, and corrected them likewise. That changed their energies by +0.11 eV at +1, +0.14 eV at 0, +0.17 eV at −1 and +0.03 eV at −2. In that cell they and the perfect crystal were last relaxed with four k-points in place of one, which by itself changed their energies by up to 0.04 eV, except that a state with a trapped or a widely spread carrier kept one, and takes that change from a state without it. The results include those changes, while the structures and the relaxation that follows a capture are the first cell's. Any other charge takes the change of the nearest one that was repeated. Counting from the valence-band top, the first cell alone gave (0/−2) at 0.80 eV. A still larger cell might move the formation energy by up to as much again, either way.", "The level (0/−2) takes more than one electron at once (negative U), and there the charge −1 lies 0.44 eV higher. No positive state was found to be stable in the gap (though the crossing (+1/0) lies only 0.21 eV inside the valence band).", "At a charge of −2, it has 2 Al at 1.82 Å and 1 Ga at 2.14 Å. At a charge of 0, it has 1 Al at 1.69 Å and 1 Sb at 1.94 Å.", "At a charge of +2 it or the atoms near it can rearrange, but the best such structure that was found misses being stable by 0.61 eV where it comes nearest: it has 2 Al at 1.82 Å and 1 Sb at 2.14 Å, and one Sb atom has moved 0.8 Å away from it.", "These energies put the crystal 4 meV per atom above its competing phases of other formulas, which is within the functional's error, so it is taken as level with them, which narrows the chemical potentials' range or fixes them. From its element at 0 K, whatever else that would form, it costs 5.29 eV less.", "At a charge of −1 the defect can capture an electron from the conduction-band bottom, which frees 0.78 eV. Its luminescence isn't settled, since in one parabola the forces would account for under half of the relaxation within the cell (as where a bond forms or breaks, or more rarely where one k-point sets the two states' unlike orientations apart in energy). The atoms then move, by 13.0 amu^½ Å in mass-weighted distance. Any error in HSE06's gap passes into these energies. This capture is at the level (−1/−2), 0.31 eV above the valence-band top and 0.78 eV below the conduction-band bottom. That isn't among the levels above, since the state at a charge of −1 misses being stable by 0.44 eV where it comes nearest. In that state, with one unpaired electron and 53% of the atoms' spin on one Sb, it has 2 Al at 1.72 to 1.76 Å, and one Sb atom has moved 1.1 Å away from it.", "O₂ is taken as no richer than at 1000 K and 1 bar, and all else is at 0 K.", "At a charge of +1, where it isn't stable, the last carriers may be the band's own, which only so small a cell holds near the defect.", "The chemical potentials rest on energies at 0 K in r²SCAN+rVV10, by our DFT code, of the elements, the host and any competing phases, each relaxed within its symmetry and searched for lower magnetic states in small cells. Those phases were picked from lists of known and predicted crystals by earlier calculations and learned potentials' estimates, so one may have been missed. Unmeasured cells that seem to be only the host with a little of the guest weren't counted."], "on HSE06": ["Our DFT code then relaxed the perfect cell and five of the defect's structures in HSE06, on the same lattice but without dispersion forces. The perfect cell's atoms moved by up to 0.01 Å, which gained 0.00 eV, and the defect's structures were given the same moves beforehand. The valence-band top and the gap of 1.09 eV are HSE06's by our DFT code for the crystal's own cell, whose atoms were relaxed likewise, but on a k-mesh and with its symmetry kept. That hardly changed the gap.", "At each structure's end our DFT code searched for a lower electronic state, with the net spin free. The atoms were held in that search, so it can miss a state that is lower only once they have moved. For the states that count it found none more than 0.03 eV lower.", "With r²SCAN+rVV10, VASP also relaxed the states that are stable or nearly so in a larger supercell, of 96 atoms whose images lie 15.0 Å apart, and corrected them likewise. That changed their energies by +0.11 eV at +1, +0.14 eV at 0, +0.17 eV at −1 and +0.03 eV at −2. In that cell they and the perfect crystal were last relaxed with four k-points in place of one, which by itself changed their energies by up to 0.04 eV, except that a state with a trapped or a widely spread carrier kept one, and takes that change from a state without it. HSE06 wasn't run in that cell, and its energies at those charges are given the same changes. Any other charge takes the change of the nearest one that was repeated.", "As the Fermi level rises through the gap, the defect's charge goes from 0 to −2. (0/−2) lies 0.78 eV above the valence-band top and 0.31 eV below the conduction-band bottom. It takes more than one electron at once (negative U), and there the charge −1 lies 0.53 eV higher. No positive state was found to be stable in the gap (though the crossing (+1/0) lies only 0.26 eV inside the valence band).", "Counting from the valence-band top, the study from r²SCAN+rVV10's energies, in the same gap, has (0/−2) at 0.74 eV.", "At a charge of −2, it has 2 Al at 1.81 Å and 1 Ga at 2.14 Å. At a charge of 0, it has 1 Al at 1.69 Å and 1 Sb at 1.93 Å.", "At a charge of +2 it can rearrange, but the best such structure that was found misses being stable by 0.57 eV where it comes nearest: it has 2 Al at 1.82 Å and 1 Sb at 2.13 Å, and one Sb atom has moved 0.8 Å away from it.", "The defect's own relaxation in HSE06 gained 0.01 eV at +2, 0.01 eV at +1, 0.01 eV at 0, 0.02 eV at −1 and 0.01 eV at −2."], "on DD-RSH-CAM": ["Our DFT code then relaxed the perfect cell and five of the defect's structures in DD-RSH-CAM, on the same lattice but without dispersion forces. The perfect cell's atoms moved by up to 0.02 Å, which gained 0.02 eV, and the defect's structures were given the same moves beforehand. The valence-band top and the gap of 1.16 eV are DD-RSH-CAM's by our DFT code for the crystal's own cell, whose atoms were relaxed likewise, but on a k-mesh and with its symmetry kept. That narrowed the gap by 0.01 eV. DD-RSH-CAM's share of exact exchange falls from 100% at short range to 8% at long range, which is the inverse of the crystal's electronic permittivity, and is half way between at 0.4 Å.", "At each structure's end our DFT code searched for a lower electronic state, with the net spin free. The atoms were held in that search, so it can miss a state that is lower only once they have moved. For the states that count it found none more than 0.03 eV lower.", "With r²SCAN+rVV10, VASP also relaxed the states that are stable or nearly so in a larger supercell, of 96 atoms whose images lie 15.0 Å apart, and corrected them likewise. That changed their energies by +0.11 eV at +1, +0.14 eV at 0, +0.17 eV at −1 and +0.03 eV at −2. In that cell they and the perfect crystal were last relaxed with four k-points in place of one, which by itself changed their energies by up to 0.04 eV, except that a state with a trapped or a widely spread carrier kept one, and takes that change from a state without it. DD-RSH-CAM wasn't run in that cell, and its energies at those charges are given the same changes. Any other charge takes the change of the nearest one that was repeated.", "As the Fermi level rises through the gap, the defect's charge goes from 0 to −2. (0/−2) lies 0.73 eV above the valence-band top and 0.43 eV below the conduction-band bottom. It takes more than one electron at once (negative U), and there the charge −1 lies 0.52 eV higher. No positive state was found to be stable in the gap (though the crossing (+1/0) lies only 0.20 eV inside the valence band).", "Counting from the valence-band top, the study from r²SCAN+rVV10's energies, in HSE06's gap of 1.1 eV, has (0/−2) at 0.74 eV. That puts (0/−2) 0.35 eV below HSE06's conduction-band bottom.", "At a charge of −2, it has 2 Al at 1.78 Å and 1 Ga at 2.09 Å, and 2 Al atoms have moved 0.7 Å towards it. At a charge of 0, it has 1 Al at 1.69 Å and 1 Sb at 1.92 Å.", "At a charge of +2 it can rearrange, but the best such structure that was found misses being stable by 0.44 eV where it comes nearest: it has 2 Al at 1.82 Å and 1 Sb at 2.11 Å, and one Sb atom has moved 0.8 Å away from it.", "The defect's own relaxation in DD-RSH-CAM gained 0.02 eV at +2, 0.02 eV at +1, 0.03 eV at 0, 0.05 eV at −1 and 0.04 eV at −2."]}, "run_times": ["HSE06 single point, with a search for lower states, in our DFT code (48 atoms): 342 s on 8 vCPUs (AMD EPYC).", "HSE06 relaxation, with a search for lower states, in our DFT code, 6 runs (48 to 49 atoms): 204 to 987 s each on 8 vCPUs (AMD EPYC, Intel Xeon).", "HSE06 band edges of the host in our DFT code, 2 runs (4 atoms): 16 to 17 s each on 16 vCPUs (Intel Xeon).", "HSE06 relaxation of the host's own cell in our DFT code (4 atoms): 20 s on 8 vCPUs (Intel Xeon).", "DD-RSH-CAM single point, with a search for lower states, in our DFT code (48 atoms): 378 s on 8 vCPUs (AMD EPYC).", "DD-RSH-CAM relaxation, with a search for lower states, in our DFT code, 6 runs (48 to 49 atoms): 272 to 3,308 s each on 8 vCPUs (AMD EPYC, Intel Xeon).", "DD-RSH-CAM band edges of the host in our DFT code, 2 runs (4 atoms): 25 to 26 s each on 16 vCPUs (Intel Xeon).", "DD-RSH-CAM relaxation of the host's own cell in our DFT code (4 atoms): 11 s on 8 vCPUs (AMD EPYC).", "HSE06 single point of a reference in our DFT code (2 atoms): 10 s on 8 vCPUs (AMD EPYC).", "r²SCAN+rVV10 single point, with a search for lower states, in our DFT code, 3 runs (48 to 49 atoms): 55 to 150 s each on 8 vCPUs (AMD EPYC, Intel Xeon).", "r²SCAN+rVV10 single point of a reference in our DFT code (2 atoms): 19 s on 8 vCPUs (AMD EPYC)."]}